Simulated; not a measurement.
{"molecule": "Mo(PhEt)(CO)", "what": "How carbonyl(ethylbenzene)molybdenum ionises, takes up an electron and breaks into ions, in the gas", "formula": "C9H10MoO", "ligands": {"PhEt": "ethylbenzene", "CO": "carbonyl"}, "about": "Each species is calculated as one molecule in vacuum, in its lowest form found. Molecules are chosen to fill series, and some have never been made.", "series": ["The ions of Mo(CO)L (L neutral), in the gas", "The ions of Mo(PhEt)₂₋ₙ(CO)ₙ, in the gas", "The ions of Mo(PhEt)(CO)ₙ, in the gas", "Ions by the loss of L from Mo(CO)L (L neutral), in the gas", "Ions by the loss of PhEt from Mo(PhEt)(CO)ₙ, in the gas", "Ions by the loss of CO from Mo(CO)L (L neutral), in the gas", "Ions by the loss of CO from Mo(PhEt)(CO)ₙ, in the gas"], "method": {"program": "PySCF 2.15.1, with density fitting. Our own code converges most of its orbitals, by direct minimisation, moves the atoms, and does some of its sums in a faster order.", "structures": "Relaxed in ωB97X-D3(BJ) and def2-TZVP (def2-SVP on C and H past 12 atoms), with core potentials beyond Kr, and with diffuse s and p functions for an anion. Differences of its forces gave the harmonic vibrations. Hirshfeld's charges and spins rest on spherical, spin-restricted Hartree–Fock atoms in their ground configurations, with fractional fillings.", "search": "A neutral's shapes, conformers and spins were searched with the learned potential OrbMol-v2, and then with DFT. Each ion was relaxed in its likely spins, first in def2-SVP, from the neutral's structure, from forms that the potential proposed and, with up to 8 atoms, from stretched and bent ones. It's the lowest form that any start reached, even if its bonds changed. Other isomers weren't searched for, and may lie lower.", "energies": "Differences of single points on those structures, with all electrons and scalar relativity (X2C), in x2c-TZVPPall with diffuse s, p and d functions (on H, x2c-TZVPall with a diffuse s). Each electronic state is the lowest found in ωB97X-D3(BJ), and the other methods start from it. Open shells are unrestricted, and so is a singlet where that was found to lower it. The main method is ωB97M-V, whose VV10 term is added after convergence, and B2GP-PLYP is a double hybrid. Each species has the spin that is lowest in ωB97M-V, unless all three other functionals put another lower. PBE0, and r²SCAN more so, tend to spread a hole or an extra electron too widely, which makes such ions too stable. An anion counts only if it holds its electron, in ωB97M-V and at its own structure, since the energy of one that doesn't depends on the basis.", "shared_terms": "Every method's value includes the same spin–orbit shift, from two-component X2C with Boettger's screening, in a split-valence basis, with 30% exact and 70% non-collinear Slater exchange, whose spin part is scaled where a transition metal's spin would otherwise change. In tests that scaling itself lowered a state by up to 0.14 eV (2% of an ionisation energy), and which states had it isn't recorded. The shift can also miss much of a degenerate level's lowering, which matters most in small radicals of heavy metals. Adiabatic values and thresholds are for 0 K, with the same unscaled zero-point energies. Vertical ones have none. An affinity is positive where the anion lies below the neutral.", "neutrals_whose_search_was_refined_in_PBE0-D3(BJ)_in_dft": ["PhEt", "Mo(PhEt)", "CO"]}, "checks_against_measurements": ["On 24 measured vertical ionisation energies of transition metals' compounds (d⁰ and d¹⁰ halides and oxides, metallocenes and two carbonyls), ωB97M-V is off by a mean of 0.22 eV (2.3%), which passes the limit of 5% that was set beforehand, as do its trends. It had no case like this one, so this counts as unchecked.", "On 23 measured adiabatic ionisation energies of transition metals' compounds (small oxides, carbonyls, Cp compounds and three monofluorides), ωB97M-V is off by a mean of 0.22 eV (2.9%), which passes the limit of 5% that was set beforehand, as do its trends. It had no case like this one, so this counts as unchecked.", "On 36 measured adiabatic electron affinities of transition metals' compounds (mostly oxides and carbonyls, with only two halides), ωB97M-V is off by a mean of 0.20 eV (9.8%), which passes the limit of 12% that was set beforehand, as do its trends. It had no case like this one, so this counts as unchecked.", "On 14 measured vertical detachment energies (two thirds of them of metal halides' closed-shell anions), ωB97M-V is off by a mean of 0.13 eV (2.7%), but that is too few to judge. It gave no value for 1 more. Its mean signed error is -2.0%, and its largest is 0.22 eV. Its differences between related molecules are 17% off, and 5 of the 5 that are clearly not zero have the right sign. The other methods' mean errors are PBE0-D3(BJ) 11.1% on 14, r²SCAN-D4 15.0% on 14, B2GP-PLYP-D3(BJ) 5.4% on 14, CCSD(T) 1.2% on 14.", "On 16 measured thresholds of dissociative ionisation (of halomethanes, three hydrides and three carbonyls), ωB97M-V is off by a mean of 0.25 eV (2.1%), which passes the limit of 3% that was set beforehand, as do its trends. It had no case like this one, so this counts as unchecked.", "Vertical affinities and the other thresholds have no check of their own."], "check_of_the_search": "120 of these molecules, of up to 25 atoms, were drawn at random and calculated again from other starts, with twice the search. Of 63 main-group ones, 59 kept their ionisation energies and adiabatic affinity within 0.05 eV (about 0.5% of an ionisation energy), and in 1 a value changed by over 0.2 eV or only one search found the ion. Of 57 with a transition metal, 54 kept their ionisation energies and adiabatic affinity within 0.05 eV (about 0.5% of an ionisation energy), and in none a value changed by over 0.2 eV or only one search found the ion.", "check_in_a_second_code": "Psi4 1.11 repeated ωB97M-V's single points for 56 small molecules drawn at random, from its own first guess and with no search for the electronic state. Of 99 adiabatic ionisation energies and affinities, 88 agree within 0.02 eV (about 0.2% of an ionisation energy, or 1% of an affinity), and 9 differ by over 0.1 eV. In 8 of those Psi4's total energies are the higher, as they would be if it stopped in a higher state. The median difference is 0.3 meV. ", "doubts": ["Some of these results are doubtful; see the notes after them."], "ionisation": {"vertical_ionisation_energy": {"eV": {"ωB97M-V": 6.34, "PBE0-D3(BJ)": 6.37, "r²SCAN-D4": 6.42, "B2GP-PLYP-D3(BJ)": 6.58}, "agreement": "They agree on its sign, and span 0.24 eV (4% of ωB97M-V's).", "of_which_eV": {"spin–orbit": 0.0}}, "adiabatic_ionisation_energy": {"eV": {"ωB97M-V": 6.13, "PBE0-D3(BJ)": 6.21, "r²SCAN-D4": 6.26, "B2GP-PLYP-D3(BJ)": 6.42}, "agreement": "They agree on its sign, and span 0.29 eV (5% of ωB97M-V's).", "of_which_eV": {"zero-point": 0.01, "spin–orbit": 0.0}}, "the_ion's_relaxation_from_the_neutral's_structure_in_ωB97M-V_eV": -0.22, "the_orbital_that_is_emptied_in_ωB97M-V": {"percent_on": {"Mo 4d": 80, "C 2p": 12}, "rms_radius_Å": 1.6, "without_that_electron_it_is_a": "doublet"}}, "attachment": {"vertical_electron_affinity": {"eV": {"ωB97M-V": 0.37, "PBE0-D3(BJ)": 0.52, "r²SCAN-D4": 0.64, "B2GP-PLYP-D3(BJ)": 0.57}, "agreement": "They agree on its sign, and span 0.27 eV (73% of ωB97M-V's).", "of_which_eV": {"spin–orbit": 0.01}}, "adiabatic_electron_affinity": {"eV": {"ωB97M-V": 0.61, "PBE0-D3(BJ)": 0.77, "r²SCAN-D4": 0.87, "B2GP-PLYP-D3(BJ)": 0.84}, "agreement": "They agree on its sign, and span 0.26 eV (43% of ωB97M-V's).", "of_which_eV": {"zero-point": 0.1, "spin–orbit": 0.0}}, "anion's_vertical_detachment_energy": {"eV": {"ωB97M-V": 0.9, "PBE0-D3(BJ)": 1.02, "r²SCAN-D4": 1.06, "B2GP-PLYP-D3(BJ)": 1.05}, "agreement": "They agree on its sign, and span 0.16 eV (18% of ωB97M-V's).", "of_which_eV": {"spin–orbit": 0.0}}, "the_ion's_relaxation_from_the_neutral's_structure_in_ωB97M-V_eV": -0.14, "the_extra_electron's_orbital_in_the_relaxed_anion_in_ωB97M-V": {"percent_on": {"Mo 4d": 42, "C 2p": 39, "O 2p": 12, "beyond the free atoms' filled and partly filled shells": 6}, "rms_radius_Å": 2.0, "without_that_electron_it_is_a": "singlet"}}, "breaking": {"a_threshold_is": "The least energy that an electron has to bring, for two parts at rest in their lowest forms. An ion can appear later than that, since no barrier or rate of breaking is calculated, and attachment happens only at the molecule's resonances, which aren't calculated either. A negative threshold means that the step gives out energy. To break a bond into neutrals or an ion pair, an electron usually has to excite the molecule first, which can take several eV more than the energy given. Only the breaks that are listed were calculated, and another, such as one within a ligand or the loss of H2 or HX, may need less.", "breaks": [{"parts": [{"species": "Mo(CO)", "name": "carbonylmolybdenum", "spins": {"Mo(CO)": "quintet", "Mo(CO)⁺": "sextet", "Mo(CO)⁻": "quartet"}, "in_ωB97M-V_eV": {"adiabatic ionisation energy": 6.13, "adiabatic electron affinity": 0.87}}, {"species": "PhEt", "name": "ethylbenzene", "spins": {"PhEt": "singlet", "PhEt⁺": "doublet"}, "in_ωB97M-V_eV": {"adiabatic ionisation energy": 8.57}, "notes": ["No form of PhEt⁻ was found that holds its electron and lies less than 1 eV above PhEt, in ωB97X-D3(BJ) and without zero-point energy."]}], "thresholds": [{"bond dissociation energy at 0 K": "Mo(PhEt)(CO) → Mo(CO) + PhEt", "eV": {"ωB97M-V": 2.8, "PBE0-D3(BJ)": 2.64, "r²SCAN-D4": 2.56, "B2GP-PLYP-D3(BJ)": 3.39}, "agreement": "They agree on its sign, and span 0.83 eV (30% of ωB97M-V's).", "of_which_eV": {"zero-point": -0.05, "spin–orbit": 0.0}}, {"dissociative ionisation": "e⁻ + Mo(PhEt)(CO) → Mo(CO)⁺ + PhEt + 2 e⁻", "eV": {"ωB97M-V": 8.93, "PBE0-D3(BJ)": 9.11, "r²SCAN-D4": 9.2, "B2GP-PLYP-D3(BJ)": 9.61}, "agreement": "They agree on its sign, and span 0.68 eV (8% of ωB97M-V's).", "of_which_eV": {"zero-point": -0.06, "spin–orbit": 0.01}, "dissociation_energy_of_Mo(PhEt)(CO)⁺_into_these_in_ωB97M-V_eV": 2.8}, {"dissociative ionisation": "e⁻ + Mo(PhEt)(CO) → Mo(CO) + PhEt⁺ + 2 e⁻", "eV": {"ωB97M-V": 11.37, "PBE0-D3(BJ)": 11.15, "r²SCAN-D4": 11.0, "B2GP-PLYP-D3(BJ)": 12.06}, "agreement": "They agree on its sign, and span 1.06 eV (9% of ωB97M-V's).", "of_which_eV": {"zero-point": -0.11, "spin–orbit": 0.0}, "dissociation_energy_of_Mo(PhEt)(CO)⁺_into_these_in_ωB97M-V_eV": 5.24}, {"dissociative attachment": "e⁻ + Mo(PhEt)(CO) → Mo(CO)⁻ + PhEt", "eV": {"ωB97M-V": 1.93, "PBE0-D3(BJ)": 1.9, "r²SCAN-D4": 1.81, "B2GP-PLYP-D3(BJ)": 2.62}, "agreement": "They agree on its sign, and span 0.81 eV (42% of ωB97M-V's).", "of_which_eV": {"zero-point": -0.06, "spin–orbit": 0.0}, "dissociation_energy_of_Mo(PhEt)(CO)⁻_into_these_in_ωB97M-V_eV": 2.54}, {"ion pair": "e⁻ + Mo(PhEt)(CO) → Mo(CO)⁻ + PhEt⁺ + e⁻", "eV": {"ωB97M-V": 10.5, "PBE0-D3(BJ)": 10.4, "r²SCAN-D4": 10.24, "B2GP-PLYP-D3(BJ)": 11.28}, "agreement": "They agree on its sign, and span 1.04 eV (10% of ωB97M-V's).", "of_which_eV": {"zero-point": -0.12, "spin–orbit": 0.0}}]}, {"parts": [{"species": "Mo(PhEt)", "name": "(ethylbenzene)molybdenum", "spins": {"Mo(PhEt)": "singlet", "Mo(PhEt)⁺": "doublet", "Mo(PhEt)⁻": "doublet"}, "in_ωB97M-V_eV": {"adiabatic ionisation energy": 5.76, "adiabatic electron affinity": 0.38}}, {"species": "CO", "name": "carbon monoxide", "spins": {"CO": "singlet", "CO⁺": "doublet"}, "in_ωB97M-V_eV": {"adiabatic ionisation energy": 14.21}, "notes": ["No form of CO⁻ was found that holds its electron and lies less than 1 eV above CO, in ωB97X-D3(BJ) and without zero-point energy."]}], "thresholds": [{"bond dissociation energy at 0 K": "Mo(PhEt)(CO) → Mo(PhEt) + CO", "eV": {"ωB97M-V": 1.85, "PBE0-D3(BJ)": 2.22, "r²SCAN-D4": 2.47, "B2GP-PLYP-D3(BJ)": 2.19}, "agreement": "They agree on its sign, and span 0.62 eV (34% of ωB97M-V's).", "of_which_eV": {"zero-point": -0.1, "spin–orbit": 0.0}}, {"dissociative ionisation": "e⁻ + Mo(PhEt)(CO) → Mo(PhEt)⁺ + CO + 2 e⁻", "eV": {"ωB97M-V": 7.61, "PBE0-D3(BJ)": 7.89, "r²SCAN-D4": 8.11, "B2GP-PLYP-D3(BJ)": 7.98}, "agreement": "They agree on its sign, and span 0.50 eV (7% of ωB97M-V's).", "of_which_eV": {"zero-point": -0.08, "spin–orbit": 0.0}, "dissociation_energy_of_Mo(PhEt)(CO)⁺_into_these_in_ωB97M-V_eV": 1.48}, {"dissociative ionisation": "e⁻ + Mo(PhEt)(CO) → Mo(PhEt) + CO⁺ + 2 e⁻", "eV": {"ωB97M-V": 16.06, "PBE0-D3(BJ)": 16.2, "r²SCAN-D4": 16.3, "B2GP-PLYP-D3(BJ)": 16.22}, "agreement": "They agree on its sign, and span 0.24 eV (1% of ωB97M-V's).", "of_which_eV": {"zero-point": -0.1, "spin–orbit": 0.0}, "dissociation_energy_of_Mo(PhEt)(CO)⁺_into_these_in_ωB97M-V_eV": 9.94}, {"dissociative attachment": "e⁻ + Mo(PhEt)(CO) → Mo(PhEt)⁻ + CO", "eV": {"ωB97M-V": 1.47, "PBE0-D3(BJ)": 1.68, "r²SCAN-D4": 1.84, "B2GP-PLYP-D3(BJ)": 1.6}, "agreement": "They agree on its sign, and span 0.37 eV (25% of ωB97M-V's).", "of_which_eV": {"zero-point": -0.14, "spin–orbit": 0.0}, "dissociation_energy_of_Mo(PhEt)(CO)⁻_into_these_in_ωB97M-V_eV": 2.08}, {"ion pair": "e⁻ + Mo(PhEt)(CO) → Mo(PhEt)⁻ + CO⁺ + e⁻", "eV": {"ωB97M-V": 15.68, "PBE0-D3(BJ)": 15.65, "r²SCAN-D4": 15.68, "B2GP-PLYP-D3(BJ)": 15.62}, "agreement": "They agree on its sign, and span 0.06 eV (0% of ωB97M-V's).", "of_which_eV": {"zero-point": -0.14, "spin–orbit": 0.0}}]}], "notes": ["In ωB97M-V the lowest dissociative ionisation here is e⁻ + Mo(PhEt)(CO) → Mo(PhEt)⁺ + CO + 2 e⁻, at 7.61 eV. It's the lowest in the other methods too.", "In ωB97M-V the lowest dissociative attachment here is e⁻ + Mo(PhEt)(CO) → Mo(PhEt)⁻ + CO, at 1.47 eV. Another is lower in r²SCAN-D4."]}, "structures": [{"species": "Mo(PhEt)(CO)", "spin": "singlet", "spins_relaxed": ["singlet", "triplet", "quintet"], "starts_relaxed": {"by the learned potential": 74, "by DFT": 9}, "in_ωB97X-D3(BJ)": {"parts": [{"part": "Mo", "count": 1, "Hirshfeld_charge_e": 0.38}, {"part": "PhEt", "count": 1, "distances_Å": {"Mo–C": [2.171, 2.172, 2.192, 2.194, 2.262, 2.267]}, "Hirshfeld_charge_e": -0.2}, {"part": "CO", "count": 1, "distances_Å": {"Mo–C": 1.991}, "Hirshfeld_charge_e": -0.18}], "angles_degrees": {"C–Mo–PhEt": [124]}, "zero_point_energy_eV": 4.56, "atoms_Å": "Mo 0.000 0.000 0.000; C -0.709 -1.099 -4.487; C -0.584 -1.438 -2.999; C -0.275 -0.217 -2.166; C 1.076 0.164 -1.903; C 1.378 1.290 -1.076; C 0.302 2.149 -0.656; C -1.032 1.791 -0.919; C -1.341 0.567 -1.611; H -1.514 -0.366 -4.659; H 0.226 -0.662 -4.871; H -0.934 -1.998 -5.082; H 0.207 -2.190 -2.849; H -1.518 -1.894 -2.632; H 1.889 -0.477 -2.253; H 2.415 1.551 -0.859; H 0.517 3.025 -0.039; H -1.845 2.392 -0.503; H -2.378 0.286 -1.802; C 0.431 -1.944 0.021; O 0.703 -3.055 -0.148"}}, {"species": "Mo(PhEt)(CO)⁺", "spin": "doublet", "⟨S²⟩_in_ωB97M-V": 0.75, "spins_relaxed": ["doublet", "quartet", "sextet"], "starts_relaxed": {"by the learned potential": 72, "by DFT": 7}, "in_ωB97X-D3(BJ)": {"parts": [{"part": "Mo", "count": 1, "Hirshfeld_charge_e": 0.54, "Hirshfeld_spin": 0.83}, {"part": "PhEt", "count": 1, "distances_Å": {"Mo–C": [2.186, 2.194, 2.241, 2.255, 2.255, 2.285]}, "Hirshfeld_charge_e": 0.46, "Hirshfeld_spin": 0.16}, {"part": "CO", "count": 1, "distances_Å": {"Mo–C": 2.043}, "Hirshfeld_charge_e": 0.0, "Hirshfeld_spin": 0.01}], "angles_degrees": {"C–Mo–PhEt": [125]}, "zero_point_energy_eV": 4.569, "atoms_Å": "Mo 0.000 0.000 0.000; C 2.536 -0.296 1.218; C 3.073 0.003 -0.196; C 1.885 0.410 -1.046; C 1.292 1.687 -0.839; C -0.055 1.891 -1.227; C -0.772 0.872 -1.931; C -0.161 -0.372 -2.204; C 1.169 -0.619 -1.741; H 2.279 0.624 1.766; H 1.656 -0.996 1.188; H 3.255 -0.853 1.836; H 3.550 -0.890 -0.623; H 3.831 0.799 -0.158; H 1.833 2.469 -0.302; H -0.551 2.833 -0.985; H -1.820 1.030 -2.198; H -0.713 -1.156 -2.726; H 1.625 -1.598 -1.900; C -0.980 -1.779 0.219; O -1.503 -2.786 0.153"}}, {"species": "Mo(PhEt)(CO)⁻", "spin": "doublet", "⟨S²⟩_in_ωB97M-V": 0.76, "spins_relaxed": ["doublet", "quartet"], "electronic_energies_of_other_low_spins_over_this_one_eV": {"quartet": {"ωB97M-V": 0.2, "PBE0-D3(BJ)": 0.26, "r²SCAN-D4": 0.27, "B2GP-PLYP-D3(BJ)": 0.56}}, "starts_relaxed": {"by the learned potential": 52, "by DFT": 6}, "in_ωB97X-D3(BJ)": {"parts": [{"part": "Mo", "count": 1, "Hirshfeld_charge_e": 0.26, "Hirshfeld_spin": 0.52}, {"part": "PhEt", "count": 1, "distances_Å": {"Mo–C": [2.156, 2.169, 2.173, 2.217, 2.235, 2.272]}, "Hirshfeld_charge_e": -0.8, "Hirshfeld_spin": 0.06}, {"part": "CO", "count": 1, "distances_Å": {"Mo–C": 1.966}, "Hirshfeld_charge_e": -0.46, "Hirshfeld_spin": 0.43}], "angles_degrees": {"C–Mo–PhEt": [141]}, "zero_point_energy_eV": 4.459, "atoms_Å": "Mo 0.000 0.000 0.000; C -4.384 -0.835 1.250; C -2.903 -1.178 1.039; C -2.105 -0.033 0.467; C -1.444 0.894 1.349; C -0.642 1.960 0.812; C -0.550 2.118 -0.612; C -1.169 1.178 -1.498; C -1.947 0.094 -0.960; H -4.948 -1.687 1.668; H -4.858 -0.546 0.296; H -4.492 0.018 1.941; H -2.809 -2.048 0.365; H -2.447 -1.487 1.996; H -1.532 0.770 2.433; H -0.141 2.667 1.478; H 0.112 2.886 -1.025; H -1.041 1.279 -2.579; H -2.439 -0.615 -1.632; C 0.495 -1.780 0.672; O 0.868 -2.844 1.050"}}], "notes_on_the_results": {"doubts": ["ωB97M-V lies 0.34 eV outside the other functionals' range for Mo(PhEt)(CO) → Mo(PhEt) + CO, so the main value is unsure. In smaller compounds of transition metals where it did so, CCSD(T) usually lay towards the others.", "The double hybrid lies 0.79 eV outside the other functionals' range for e⁻ + Mo(PhEt)(CO) → Mo(CO)⁻ + PhEt⁺ + e⁻ (and over 0.6 eV for 2 more thresholds). Either side may be wrong, as where one determinant describes a species badly.", "The methods disagree on the spin of Mo(CO)⁻: the doublet is lower in B2GP-PLYP-D3(BJ), by up to 0.11 eV. The relaxed Mo(CO)⁻ is taken as the quartet in every method.", "In ωB97M-V, Mo(CO)⁻ is a mixture of spins (⟨S²⟩ is 4.20, against 3.75 for a pure quartet), and no energy is corrected for that.", "In B2GP-PLYP-D3(BJ), Mo(PhEt)(CO)⁻ at the neutral's structure slid away from the electronic state that it started in."]}, "run_times": ["search over shapes, conformers and spins, with the learned potential OrbMol-v2, 2 runs (3 to 21 atoms): 14 to 158 s each on 4 vCPUs (AMD EPYC, Intel Xeon).", "ωB97X-D3(BJ) relaxations of a neutral species, with its vibrations, and its single points in four functionals and with spin–orbit coupling, and its ions at that structure, its Hartree–Fock orbitals and its dipole in small fields, in PySCF (21 atoms): 2,776 s on 16 vCPUs (AMD EPYC).", "search over the ions' shapes, conformers and spins, with the learned potential OrbMol-v2, 4 runs (3 to 21 atoms): 23 to 364 s each on 4 vCPUs (AMD EPYC).", "ωB97X-D3(BJ) relaxations of a cation, with its vibrations, and its single points in four functionals and with spin–orbit coupling, in PySCF (21 atoms): 2,483 s on 16 vCPUs (AMD EPYC).", "ωB97X-D3(BJ) relaxations of an anion, with its vibrations, and its single points in four functionals and with spin–orbit coupling, in PySCF (21 atoms): 2,626 s on 16 vCPUs (AMD EPYC).", "ωB97X-D3(BJ) relaxations of a neutral species, with its vibrations, and its single points in four functionals and with spin–orbit coupling, and its ions at that structure, its Hartree–Fock orbitals and its dipole in small fields, in PySCF, 2 runs (2 to 3 atoms): 21 to 643 s each on 4 vCPUs (AMD EPYC).", "ωB97X-D3(BJ) relaxations of a cation, with its vibrations, and its single points in four functionals and with spin–orbit coupling, in PySCF, 2 runs (2 to 3 atoms): 26 to 177 s each on 4 vCPUs (AMD EPYC).", "ωB97X-D3(BJ) relaxations of an anion, with its vibrations, and its single points in four functionals and with spin–orbit coupling, in PySCF (3 atoms): 564 s on 4 vCPUs (AMD EPYC).", "ωB97X-D3(BJ) relaxations of a neutral species, with its vibrations, and its single points in four functionals and with spin–orbit coupling, and its ions at that structure, its Hartree–Fock orbitals and its dipole in small fields, in PySCF, 2 runs (18 to 19 atoms): 505 to 1,582 s each on 8 vCPUs (AMD EPYC).", "ωB97X-D3(BJ) relaxations of a cation, with its vibrations, and its single points in four functionals and with spin–orbit coupling, in PySCF, 2 runs (18 to 19 atoms): 676 to 2,904 s each on 8 vCPUs (AMD EPYC, Intel Xeon).", "ωB97X-D3(BJ) relaxations of an anion, in PySCF (18 atoms): 108 s on 8 vCPUs (AMD EPYC).", "ωB97X-D3(BJ) relaxations of an anion, with its vibrations, and its single points in four functionals and with spin–orbit coupling, in PySCF (19 atoms): 3,466 s on 8 vCPUs (Intel Xeon).", "ωB97X-D3(BJ) relaxations of an anion, in PySCF (2 atoms): 14 s on 4 vCPUs (AMD EPYC)."]}